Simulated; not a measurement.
{"formula": "KPuSn2Cl8", "space_group": "P-1", "property": "relaxed structure and formation energy", "method": {"name": "r²SCAN+rVV10", "program": "dft", "known_error": "On compounds of Pa to Cm in our tests, with or without rVV10, it missed over 50 measured formation enthalpies by 0.07 to 0.08 eV per atom and 147 volumes by 2.2% on average."}, "notes": ["A learned potential took the relaxation's first steps, and DFT finished it. No distortion of lower symmetry was looked for, except any that an order of spins or orbitals brings, so the crystal may be unstable against one.", "The values with spin–orbit coupling rest on a further run, with no atom moved and the spins started along c. All the others leave it out. With Pa to Cm we haven't tested the coupling's effect on the formation energy against measurement, and it can differ much between functionals and between programs.", "The hull is built from a list of measured and predicted phases of these elements, in the same method. Most of those were relaxed by a learned potential and then loosely by DFT, which in a few left the potential's cell as it was.", "In our tests the cohesive energies of Th to Cm missed by up to 1 eV per atom.", "The density takes Pu's mass number as 244.", "A label such as Cl1 counts that element's sites, in the structure's order.", "Our list of phases has no other structure of this formula, so none was compared.", "A partly filled 5f shell has several states in r²SCAN, and a calculation can end in one that is up to 0.1 eV per atom above the lowest, with another gap and another ranking of the magnetic orders.", "The moments on plutonium are the spins alone, without the orbital moment, which opposes the spin and is usually as large or larger. The real moments on plutonium, and their order, may be quite different, or they may vanish. With five 5f electrons plutonium's real moment is about 1 μB at most, and with six it is zero, so a larger spin here doesn't mean a larger real moment.", "Plutonium has no stable isotope, so this crystal is radioactive.", "With spin–orbit coupling a gap in r²SCAN+rVV10 is usually too narrow, so it needn't be nearer the real one than the gap without.", "r²SCAN+rVV10 can choose the wrong magnetic order, or give one to a crystal that really has none."], "caution": "Some of these results are doubtful; see the notes after them.", "values": {"formation_energy_eV_per_atom": -1.783, "energy_above_hull_meV_per_atom": 65, "cohesive_energy_eV_per_atom": 3.62, "band_gap_eV": 1.09, "gap_is_direct": true, "least_direct_gap_eV": 1.09, "density_g_per_cm3": 3.66, "volume_Å3_per_atom": 30.36, "magnetic_order": "ferromagnetic", "kind_of_order_is_decided_in_this_method": false, "net_moment_μB_per_formula_unit": 5.0, "formation_energy_with_spin_orbit_eV_per_atom": -1.767, "band_gap_with_spin_orbit_eV": 0.89, "dimensions_of_bonding": 3, "is_polar": false, "nearest_neighbours_Å": {"Sn–Cl": 2.53, "Pu–Cl": 2.72, "K–Cl": 3.04}, "neighbours": {"K": "6 Cl (2 at 3.04, 2 at 3.07 and 2 at 3.10 Å) [KCl₆ octahedron, angles 70 to 110°]", "Pu": "6 Cl (2 at 2.72 and 4 at 2.74 Å) [PuCl₆ octahedron, angles 81 to 99°]", "Sn": "6 Cl at 2.53 to 3.29 Å", "Cl1 and Cl3": "1 Pu at 2.72 to 2.74 Å, 1 Sn at 2.81 to 2.85 Å and 1 K at 3.07 to 3.10 Å", "Cl2": "2 Sn at 2.70 and 3.29 Å and 1 Pu at 2.74 Å", "Cl4": "2 Sn at 2.53 and 3.10 Å and 1 K at 3.04 Å"}, "lowest_mixture_of_other_formulas": [{"formula": "SnCl2", "space_group": "Pnma", "share_of_atoms": 0.5, "formation_energy_eV_per_atom": -1.218, "structure_is_from": "the Materials Project"}, {"formula": "K2PuCl5", "space_group": "Pnma", "share_of_atoms": 0.333, "formation_energy_eV_per_atom": -2.459, "structure_is_from": "the Materials Project"}, {"formula": "PuCl3", "space_group": "P6_3/m", "share_of_atoms": 0.167, "formation_energy_eV_per_atom": -2.514, "structure_is_from": "the Materials Project"}], "energy_above_that_mixture_meV_per_atom": 65}, "structure": {"cell": {"a": 5.965, "b": 6.706, "c": 9.13, "alpha": 86.59, "beta": 88.27, "gamma": 89.82}, "sites": [["K", "1a", 0, 0, 0], ["Pu", "1b", 0, 0, 0.5], ["Sn", "2i", 0.5302, 0.501, 0.2432], ["Cl", "2i", 0.2185, 0.8183, 0.2778], ["Cl", "2i", 0.2547, 0.3384, 0.4573], ["Cl", "2i", 0.2727, 0.88, 0.7244], ["Cl", "2i", 0.2594, 0.3738, 0.0625]], "relaxed_in": "r²SCAN+rVV10", "before_relaxation": {"source": "a calculated one from the Alexandria database", "space_group": "P-1", "cell": {"a": 6.572, "b": 6.845, "c": 8.963, "alpha": 87.87, "beta": 88.92, "gamma": 88.33}, "sites": [["K", "1a", 0, 0, 0], ["Pu", "1b", 0, 0, 0.5], ["Sn", "2i", 0.4951, 0.4878, 0.2476], ["Cl", "2i", 0.2188, 0.8198, 0.2816], ["Cl", "2i", 0.249, 0.3168, 0.4644], ["Cl", "2i", 0.2534, 0.8619, 0.7202], ["Cl", "2i", 0.2814, 0.36, 0.0353]]}}, "notes_on_the_results": {"notes": ["The lowest orders that were compared lie within 1 meV per magnetic atom of each other, so in this method the crystal would order only below about 10 K, if at all, unless other pairs of spins couple more strongly.", "Through its 6 Cl, Pu shares corners with 8 Sn. Through its 6 Cl, Sn shares edges with 2 Sn, and corners with 4 Pu. That count leaves out K.", "The formation energy is relative to bcc K, distorted δ-Pu (not its usual form, antiferromagnetic in r²SCAN+rVV10, unlike the real metal), grey Sn and Cl₂ molecules.", "The magnetic order is undecided, since the lowest states are too close to rank with confidence.", "The band gap is direct, at the zone-boundary point k = (0.5, 0.5, 0.5). Both edges of the gap belong to the majority spin. The valence bands are as high at Γ, to within 0.01 eV. r²SCAN puts the filled 5f levels of plutonium too high and the empty ones too low, so the real gap may be much wider than r²SCAN's, as it was by 1.5 to 2 eV in our tests of three dioxides. Here k is in the reciprocal axes of the conventional cell."]}, "run_times": {"relaxation_and_ground_state": ["The learned potential PET-OMat, first guess at the structure, which DFT may not use (12 atoms): 10 s on 4 vCPUs (AMD EPYC).", "r²SCAN+rVV10 single point, 21 runs (spin-polarised): from 13 s (12 atoms, 24 k-points, light settings) to 8.2 min (24 atoms, 60 k-points) on 16 vCPUs, summing to 32 min.", "r²SCAN+rVV10 relaxation, 2 runs (12 atoms, 24 k-points, spin-polarised): 3.7 min (14 steps) and 17 min (27 steps) on 16 vCPUs.", "r²SCAN+rVV10 single point with band energies, 3 runs (12 atoms, spin-polarised): from 32 s (18 k-points, bands at 19 k-points) to 2.6 min (120 k-points, bands at 109 k-points) on 16 vCPUs, summing to 4.2 min.", "r²SCAN+rVV10+SOC single point with band energies, 2 runs (12 atoms, 18 k-points): 3.2 min (bands at 19 k-points) and 16 min (with a search for the band edges over many further k-points) on 16 vCPUs (Intel Xeon).", "Together these used 20 vCPU-hours."]}}